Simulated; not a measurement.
{"formula": "ZrZn2Ga3", "space_group": "Cmmm", "property": "optical response and colour of a metal", "method": {"name": "r²SCAN", "program": "dft", "known_error": "In our tests on 21 metals, its reflectance near 633 nm missed the measured one by 4 percentage points in the median, but by 19 to 28 in copper, TiN and AuAl₂, and in an earlier test by 38 in VN."}, "notes": ["The spectrum is that of independent particles, without local fields or spin–orbit coupling. The free electrons' damping isn't calculated, but taken as 0.1 eV. The transitions between bands are smeared by 0.1 eV, and their lifetimes, which would smooth peaks and dips, are left out.", "A reflectance is a flat surface's at normal incidence, and the colour is that of its mirror reflection in daylight. They and ε are means over polarisations. The film is free-standing and has that mean ε, and the sunlight is AM1.5G. The sphere is far smaller than the wavelength, and a value for a range is a mean over photon energy.", "The lowest plasmon is taken as the first energy at which ε₁ rises through zero with an ε₂ under 2, or under 5 if that zero is sharp. The strongest peak of energy loss can lie far higher. Over 8 eV ε₁ often grazes zero, so the plasmon can be many eV wide, and another zero could have counted. Its energy hasn't been tested against measurement."], "structure": {"cell": {"a": 4.001, "b": 12.231, "c": 3.976}, "sites": [["Zr", "2a", 0, 0, 0], ["Zn", "4i", 0, 0.3243, 0], ["Ga", "2c", 0.5, 0, 0.5], ["Ga", "4j", 0, 0.172, 0.5]], "relaxed_in": "r²SCAN", "starting_structure": "a calculated one from the Alexandria database"}, "values": {"unscreened_plasma_energy_of_free_electrons_eV": 4.99, "least_unscreened_plasma_energy_over_polarisations_eV": 4.5, "polarisation_of_plasmon_and_onset": "along a", "lowest_plasmon_eV": 14.88, "interband_onset_eV": null, "reflectance_percent": {"450 nm": 63, "550 nm": 64, "633 nm": 60, "650 nm": 60}, "permittivity_at_633_nm": {"ε1": 8.3, "ε2": 37}, "interband_ε2": {"0.5 eV": 46, "0.75 eV": 30, "1 eV": 27, "1.25 eV": 33, "1.5 eV": 41, "2 eV": 37, "3 eV": 26, "5 eV": 8.4}, "colour_CIELAB": {"L*": 84, "a*": -2, "b*": 0, "C*": 2}, "sunlight_absorbed_by_an_opaque_piece_percent": 37, "daylight_through_a_10_nm_film_percent": 10, "width_of_hyperbolic_range_eV": 0.0, "absorption_of_a_small_sphere_in_water_um2_per_um3": {"400 to 700 nm": 7.9, "700 to 1350 nm": 3.5}, "mean_interband_ε2_from_800_to_2500_nm": 33}, "ground_state": {"method": "r²SCAN", "program": "dft", "energy_above_hull_meV_per_atom": 64, "magnetic_order": "none"}, "notes_on_the_results": {"notes": ["The free electrons' plasma energy is 4.99 eV (5.7 along a, 4.5 along b and 4.7 along c). The plasmon is given for light polarised along a, where the crystal conducts best. That polarisation's ε₁ first rises through zero at 1.07 eV, but with an ε₂ of 24 that is too damped to count as a plasmon. The lowest zero that is sharp, or has little loss, is the plasmon at 14.88 eV.", "Up to 8 eV, the mean ε₂ of the transitions between bands has a local peak of 41 at 1.5 eV. For light polarised along a, the ε₂ of the transitions between bands is already over 1 at 0.3 eV, the lowest energy that is looked at, so no onset is given. A clear window, in which it stays under 1 just above the plasmon, is looked for only where the plasmon lies under 5 eV.", "At 633 nm, depending on the polarisation, it reflects 55% along a, 64% along b and 63% along c, a contrast of 9 points.", "The absorption of a small sphere of it in water has no strong, clear peak between 0.5 and 5 eV, but rises to 46 μm² per μm³ by 5 eV. The sphere's plasmon needs ε₁ near −3.5 and a small ε₂.", "From 2.01 eV to 2.49 eV, ε₁ is negative for one polarisation and positive for another, and that is the widest of several such stretches. But to count as hyperbolic it has to be larger in size than ε₂ in both, and no such range is 0.05 eV wide. Within that stretch it comes nearest at 2.28 eV, where ε is 8.3 + 38i along a, −10 + 49i along b and −3.5 + 31i along c."]}, "run_times": {"this_property": ["r²SCAN single point with independent-particle optics (6 atoms, 648 k-points, 324-point k-mesh for the optics, 73 bands, k·p interpolation between the k-points): 55 s on 4 vCPUs (AMD EPYC)."]}}